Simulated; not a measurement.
{"material": "amorphous B₇₈H₂₂ at 1.967 g/cm³", "nominal_atomic_percent": {"B": 78.0, "H": 22.0}, "how_its_cells_were_made": "Learned potentials (NEPs) cooled 6 melts of about 118 atoms (starting temperature 2000 to 2400 K) at 4.5 to 19 K/ps, at the stated density. Of several coolings of each, the amorphous one of lowest energy was annealed by the learned potential PET-MAD. The amorphous ones were 6 from NEP89. VASP, in r²SCAN+rVV10 without spin, then relaxed each glass's atoms at 0 K. Springs hindered gas molecules from forming while it was hot. The density is an input. So fast a quench leaves far more dangling bonds than a real film has, and the composition may really crystallise or unmix.", "caution": "Some of these results are doubtful; see the notes after them.", "cells": 6, "density": {"method": "It's an input.", "g_per_cm3": 1.97}, "pressure": {"method": "The static pressure at that density, in r²SCAN+rVV10 by our DFT code.", "known_error": "It was within 1.5 GPa of VASP's in 19 films. It depends on the quench, and isn't a prediction of a deposited film's stress.", "gpa": 1.9}, "thermal_conductivity": {"method": "Calculated by the harmonic theory of Allen and Feldman, in r²SCAN+rVV10 without spin, by our plane-wave PAW DFT code. That relaxed each cell's atoms again at its volume, to 0.003 eV/Å, and found its force constants by perturbation theory, at 500 eV and the k-point (¼, ¼, ¼). They were interpolated to 4×4×4 wavevectors, with the long-ranged forces of the Born charges. Those forces are left out in cells 1, 3, 4 and 6, and the levels there are smeared by 0.05 eV. A mode's diffusivity sums its couplings to the others by the heat flux, and we gave that sum's delta function a Gaussian's standard deviation of 2 to 2.1 meV, which is four spacings of the lower half of the modes. The modes have Bose–Einstein statistics, and the structure is frozen at every temperature. Anharmonicity, the long free paths of sound waves, any electrons' heat and a film's interfaces are left out.", "known_error": "It failed its check, and can read far too low. For 17 films of silicon nitride, silicon and carbon at room temperature, it gave a median 0.7 of the measured value, and 0.4 to 1.0 for eight in ten. It told them apart no better than one constant does. Hydrogenated silicon came out at a third of the measured value, and a bulk diamond-like carbon at under a tenth. Three carbon films read 0.8 to 1.5 at room temperature, and 0.4 to 0.9 at 100 K.", "numerical_tests": "In tests on ten networks' cells, more k-points moved the value at 300 K by 1% or less, and the Born charges' forces by up to 3%. Twice the atoms raised silicon's by 11%. VASP's force constants, with our own sum, agreed within about 1% in one cell.", "cautions": ["Some of these results are doubtful; see the notes after them."], "at_300_k_w_per_m_k": 1.03, "its_standard_error_over_the_cells": 0.02, "by_cell_at_300_k_w_per_m_k": {"1": 1.06, "2": 0.982, "3": 1.01, "4": 1.13, "5": 1.0, "6": 1.02}, "thermal_diffusivity_at_300_k_mm2_per_s": 0.427, "by_temperature_w_per_m_k": {"100 K": 0.365, "150 K": 0.579, "200 K": 0.763, "250 K": 0.914, "300 K": 1.03, "400 K": 1.2, "500 K": 1.3, "600 K": 1.37}, "notes_on_the_results": {"cautions": ["In every cell, halving or doubling the Gaussian changes the value at 300 K by 10 to 15%.", "In every cell, halving or doubling the Gaussian changes the value at 100 K by 30 to 37%.", "Cell 1: Its response to a field was very uneven, or off by over 10% by the program's estimate, so it was run again without the field.", "Cell 3: Its response to a field was very uneven, or off by over 10% by the program's estimate, so it was run again without the field.", "Cell 4: Its response to a field was very uneven, or off by over 10% by the program's estimate, so it was run again without the field.", "Cell 6: Its response to a field was very uneven, or off by over 10% by the program's estimate, so it was run again without the field."]}}, "minimum_thermal_conductivity": {"method": "Cahill and Pohl's formula, for comparison, with the speeds of sound from Voigt's averages of VASP's r²SCAN+rVV10 elastic constants. For those a learned potential proposed how the ions follow a strain.", "known_error": "For 17 films, the value at 300 K was a median 0.75 of the measured one, and 0.55 to 1.5 for eight in ten. It told them apart no better than one constant does.", "longitudinal_and_transverse_speeds_km_per_s": [11.3, 7.01], "at_300_k_w_per_m_k": 1.9, "at_high_temperature_w_per_m_k": 3.7}, "thermodynamics": {"method": "Our harmonic sums over the same r²SCAN+rVV10 modes of our DFT code, at constant volume.", "known_error": "They weren't checked against measurements. They leave out anharmonicity, expansion, the glass transition and the configurational entropy.", "heat_capacity_j_per_g_k": {"100 K": 0.171, "150 K": 0.404, "200 K": 0.686, "250 K": 0.971, "300 K": 1.23, "400 K": 1.64, "500 K": 1.92, "600 K": 2.12}, "vibrational_entropy_at_300_k_j_per_k_and_mole_of_atoms": 6.19, "zero_point_energy_mev_per_atom": 154.0}, "vibrations": {"method": "Our sums over the same harmonic r²SCAN+rVV10 modes and Allen–Feldman diffusivities of our DFT code, with the cells pooled. A participation ratio is 1 where all atoms share a mode's energy equally.", "known_error": "They weren't checked against measurements. In four cells of various glasses, VASP's wavenumbers agreed within about 5 cm⁻¹ (root mean square). So small a cell describes the lowest band poorly, and overstates a localised mode's participation ratio.", "columns": ["per cent of the modes", "their mean diffusivity in mm²/s", "per cent of the conductivity at 300 K", "their mean participation ratio at Γ", "per cent of the infrared intensity at Γ, by the Born charges of cells 2 and 5"], "by_wavenumber_per_cm": {"0 to 200": [2.6, 2.051, 28.7, 0.31, 2.1], "200 to 400": [12.5, 0.593, 34.2, 0.38, 8.2], "400 to 600": [19.1, 0.298, 19.8, 0.39, 11.1], "600 to 800": [23.2, 0.22, 12.2, 0.41, 12.7], "800 to 1000": [24.6, 0.131, 4.7, 0.29, 20.4], "1000 to 1200": [9.2, 0.046, 0.4, 0.12, 9.7], "1200 to 1400": [1.1, 0.004, 0.0, 0.02, 1.8], "1400 to 1600": [0.2, 0.0, 0.0, 0.01, 0.2], "1800 to 2000": [0.1, 0.018, 0.0, 0.01, 11.3], "2000 to 2200": [0.7, 0.003, 0.0, 0.01, 0.0], "2200 to 2400": [0.3, 0.006, 0.0, 0.01, 14.7], "2400 to 2600": [0.7, 0.002, 0.0, 0.01, 1.0], "2600 to 2800": [5.2, 0.003, 0.0, 0.01, 5.2], "2800 to 3000": [0.4, 0.0, 0.0, 0.01, 1.5]}}, "notes_on_the_results": {"caution": ["Some or all of this glass's cells have partly unmixed, into domains about as wide as a cell. So the values can depend on the cell's size, and needn't be a uniform glass's."]}, "run_times": ["r²SCAN+rVV10 relaxation, perturbation theory with a field and Allen–Feldman sums in our DFT code, 6 runs (118 atoms): 404 to 496 s each on 16 vCPUs (AMD EPYC).", "r²SCAN+rVV10 relaxation, perturbation theory and Allen–Feldman sums in our DFT code, 4 runs (118 atoms): 320 to 331 s each on 16 vCPUs (AMD EPYC)."]}